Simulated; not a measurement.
{"step": "Ni(tmeda)(C2H5)Cl* → Ni(tmeda)(C2H4)Cl* + H*", "abbreviations": {"tmeda": "tetramethylethylenediamine, C6H16N2"}, "face": "NiAl(100)", "about": "Part of a network of reactions for the thermal atomic layer deposition of NiAl on itself. The slab was cut from the crystal at rev-vdW-DF2's lattice (a = 2.881 Å), and is 8.6 Å thick, with its lowest 57% of atoms held and Al outermost. In rev-vdW-DF2 its surface energy is 26% above that of the lowest face that was tried, (110), at chemical potentials midway between those of the film's equilibria with its two neighbouring solids. In rev-vdW-DF2's tests of this slab with Cl, CO and an adatom, a finer k-mesh than the energies' moved an energy of adsorption by up to 0.02 eV (1.4%), a wider cell (where the site was the same) by 0.007 eV (0.4%), and more held layers by 0.03 eV (1.9%), where the percentages are of those energies' mean size.", "method": "Plane-wave PAW DFT in our DFT code. rev-vdW-DF2 made the structures and vibrations, from starts that learned potentials proposed, and r²SCAN+rVV10, optB88-vdW and RPBE are single points on those structures. optB88-vdW is close kin to rev-vdW-DF2, so their agreement shows little, and RPBE has no dispersion, so it binds large fragments too weakly. A star marks what is adsorbed. Each fragment is alone in its cell on a clean face, where a film that grows is crowded and rough. Energies are electronic, with no zero-point energy unless they say so. The slab is Al72Ni54, with its lowest 72 atoms held, in a cell of 1.49 nm² by 30 Å, with a dipole correction. Its k-mesh is 2×2 shifted for structures and 3×3 shifted for energies, which are extrapolated from a Gaussian smearing of 0.2 eV. Each energy had a search for lower electronic states. rev-vdW-DF2's also tested for a magnet, and the other methods have spin only where it found one. Wavenumbers are with the slab held still, so by the reduced mass the stretch of a bond to one of its atoms is too low, by up to about half where that atom is much the lighter. Reactants and products are each at their lowest found, and apart, from runs that aren't among those timed here. Atoms count as bonded within 1.22 times the sum of their covalent radii plus 0.1 Å, and hollows of different stacking aren't told apart.", "search": "The learned potential PET-MAD began 36 scans and 80 guesses with the bonds half made, and refined the lowest. Another learned potential climbed from 32 copies of the lowest tops. DFT tried 2 of the lowest paths, and a lower one may exist. Moves between sites and conformers are taken to be faster than the step. One calculator jumped between all these structures, which is the likely cause of any warning on its trajectory's energy.", "known_errors": ["Against 15 barriers of small molecules on Ru, Rh, Ir and NiAl, derived from measurements (three are those of functionals that match molecular beams, one of them RPBE), the mean absolute error was 0.41 eV (46% of the mean size) in rev-vdW-DF2, 0.50 (55%) in r²SCAN+rVV10, 0.35 (39%) in optB88-vdW and 0.16 (18%) in RPBE. On average rev-vdW-DF2 put the 7 from the gas 0.56 eV (77%) too low, the 5 splittings on the surface 0.29 eV (31%) too low and the 3 recombinations 0.28 eV (22%) too high. In rev-vdW-DF2, 29 differences between them of over 0.2 eV (0.87 on average) were 58% off, and 86% had the right sign. So rev-vdW-DF2 missed our pass mark (0.2 eV and 25%, with differences under 50% off and 85% right in sign). RPBE met it. Trends between faces are barely tested. No measured case had a halogen, a precursor or a large ligand, or was on Mo or a silicide.", "In all 26 whole reactions that were checked against tabulated enthalpies (of metal halides, carbonyls and RuO₄), all four methods put the way from the gaseous precursor to the film too far uphill, by a mean 1.6 to 1.9 eV a molecule (47% to 57% of the mean size). Their spread doesn't show this error, and how it's shared among the steps is unknown.", "A random 162 steps were searched again on PET-MAD alone, about three times as hard and from another seed. In rev-vdW-DF2 its top was over 0.1 eV lower (about 14% of a typical barrier) in 24, and that much higher in 11. Only 10 of the lower ones were converged saddles that lead to the products, and those were at most 0.5 eV lower.", "As a test of the program alone, VASP made r²SCAN+rVV10 single points on the same structures for 1099 steps of smaller fragments without spin. Its barriers differed from our DFT code's by a mean 0.004 eV (0.6% of their mean size), and by at most 0.03."], "outcome": "On the lowest proposed path DFT couldn't converge this step's saddle, so the barrier is only an estimate, which may be too high or too low. The top is no stationary point: DFT relaxed it with its reacting coordinates held where PET-MAD's path was highest, and with springs on any other bond within the adsorbate that was about to part. Its distances from the slab were held too, as a first relaxation slid away from that point or was otherwise unsound. ", "reaction_energy_eV": {"rev-vdW-DF2": -1.06, "r²SCAN+rVV10": -1.16, "optB88-vdW": -1.11, "RPBE": -0.84, "range": "0.32 eV, 31% of their mean size (0.10 eV without RPBE)", "signs": "agree"}, "in_rev-vdW-DF2": {"apart": {"Ni(tmeda)(C2H5)Cl*": "Ni to 2 Al; H to 1 Al; Cl to 2 Al", "Ni(tmeda)(C2H4)Cl*": "Ni to 2 Al; C to 1 Al; Cl to 2 Al", "H*": "H to 1 Al"}, "at_the_top": {"bonds_to_the_slab_Å": {"Ni1–Al(s)": [2.39, 2.47], "H4–Al(s)": [1.83], "Cl33–Al(s)": [2.25]}, "own_bonds_Å": {"Ni1–C2": 1.94, "C2–C5": 1.52, "C9–N13": 1.46, "N13–C14": 1.46, "N13–C18": 1.46, "C18–C21": 1.53, "Ni1–N24": 2.17, "C21–N24": 1.5, "N24–C25": 1.48, "N24–C29": 1.48, "Ni1–Cl33": 2.46}, "bader_charge_e": -1.52, "bader_charges_e": {"Ni1": -0.29, "C2": -0.16, "C5": 0.02, "C9": 0.33, "N13": -0.93, "C14": 0.34, "C18": 0.34, "C21": 0.3, "N24": -0.92, "C25": 0.28, "C29": 0.3, "Cl33": -0.81}, "work_function_eV": {"clean": 4.24, "with_it": 3.41}, "largest_move_of_a_slab_atom_Å": 0.18, "wavenumbers_cm-1": "124i 13 31 38 50 62 76 87 101 117 118 134 147 167 185 203 211 233 247 254 257 268 280 292 320 341 356 402 444 448 467 471 548 556 772 791 796 895 904 955 980 983 1003 1018 1030 1058 1066 1081 1084 1113 1138 1145 1155 1188 1208 1246 1274 1280 1299 1343 1345 1371 1384 1392 1408 1415 1417 1424 1425 1429 1433 1434 1435 1443 1445 1450 1456 1459 2756 2783 2806 2818 2839 2868 2876 2886 2900 2970 2977 2980 2980 2983 2995 3008 3027 3034 3035 3037 3051", "structure_Å": "Ni1 0.00 0.00 2.06; C2 -1.08 -1.59 2.30; H3 -2.12 -1.23 2.48; H4 -1.21 -2.12 1.33; C5 -0.70 -2.65 3.33; H6 -0.69 -2.24 4.34; H7 -1.43 -3.48 3.32; H8 0.30 -3.07 3.13; C9 3.20 -0.72 5.19; H10 3.58 0.01 4.46; H11 3.59 -0.45 6.20; H12 3.60 -1.70 4.92; N13 1.74 -0.75 5.16; C14 1.28 -1.74 6.12; H15 0.19 -1.78 6.18; H16 1.64 -2.74 5.82; H17 1.66 -1.53 7.15; C18 1.19 0.57 5.45; H19 1.77 1.31 4.89; H20 1.32 0.82 6.53; C21 -0.30 0.71 5.13; H22 -0.76 1.41 5.85; H23 -0.81 -0.26 5.26; N24 -0.66 1.19 3.76; C25 -0.20 2.59 3.60; H26 0.89 2.65 3.57; H27 -0.60 3.00 2.66; H28 -0.58 3.22 4.44; C29 -2.14 1.22 3.70; H30 -2.54 1.89 4.49; H31 -2.47 1.59 2.72; H32 -2.55 0.22 3.86; Cl33 2.33 0.77 2.25; Al(s) -1.28 0.78 0.10; Al(s) 0.62 -1.15 0.06; Al(s) -1.46 -3.29 -0.05; Al(s) 2.67 0.86 0.03"}}, "notes": ["Whatever has over nine atoms other than H is in a wider cell than the rest. Each energy is taken against its own cell's clean slab.", "In RPBE the top lies below the reactants or the products, so the barrier is only the rise to the higher of those."], "doubts": ["Some of these results are doubtful; see the notes after them."], "notes_on_the_results": {"doubts": ["Ni(tmeda)(C2H5)Cl* has a pose 1.27 eV lower in rev-vdW-DF2 that counts as broken, though its Ni–C distance is only 2.58 Å, so its energy depends on where a bond is taken to end."]}, "run_times": ["a search for a fragment's poses with the learned potential PET-MAD (159 atoms): 2,377 s on 16 vCPUs (Intel Xeon).", "a search for a step's saddles with the learned potential PET-MAD (159 atoms): 6,003 s on 16 vCPUs (AMD EPYC).", "rev-vdW-DF2 search for a saddle and its ends in our DFT code, with the learned potential PET-MAD choosing the steps (159 atoms): 7,141 s on 16 vCPUs (Intel Xeon).", "rev-vdW-DF2 relaxation of a slab in our DFT code (126 atoms): 69 s on 16 vCPUs (Intel Xeon).", "rev-vdW-DF2 single point on a slab in our DFT code, with a search for lower electronic states, 3 runs (126 to 159 atoms): 56 to 1,438 s each on 16 vCPUs (Intel Xeon).", "r²SCAN+rVV10 single point on a slab in our DFT code, with a search for lower electronic states, 2 runs (126 to 159 atoms): 351 to 390 s each on 16 vCPUs (AMD EPYC).", "optB88-vdW single point on a slab in our DFT code, with a search for lower electronic states, 2 runs (126 to 159 atoms): 154 to 435 s each on 16 vCPUs (AMD EPYC, Intel Xeon).", "RPBE single point on a slab in our DFT code, with a search for lower electronic states, 2 runs (126 to 159 atoms): 76 to 229 s each on 16 vCPUs (AMD EPYC, Intel Xeon).", "searches for saddles and their ends with a learned potential, and not DFT (159 atoms): 52 s on one shared H100.", "rev-vdW-DF2 relaxation of a held top in our DFT code, with the learned potential PET-MAD choosing the steps (159 atoms): 344 s on 16 vCPUs (Intel Xeon).", "rev-vdW-DF2 force constants of an adsorbate by finite differences in our DFT code, 6 runs (159 atoms): 800 to 2,165 s each on 16 vCPUs (AMD EPYC, Intel Xeon)."]}